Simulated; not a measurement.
{"formula": "Bi2WO4(TeO3)2", "space_group": "C2/c", "property": "Seebeck coefficient against doping and temperature", "of": {"carriers": "holes"}, "method": {"name": "Boltzmann equation at a constant relaxation time, on r²SCAN's bands with spin–orbit coupling and without rVV10", "program": "The DFT code and BoltzTraP2 26.3.1", "known_error": "In our only tests with gaps over 1 eV in r²SCAN, on three oxides and TiCoSb, whose gaps reach 2.2 eV, it fell short of all 14 measured coefficients, typically by a third. Our checks add no k-points between the lines that a note describes, so a value can occasionally be off by several times what they show, above all where many bands cross near an edge, as in a supercell."}, "notes": ["Each mass is that of one parabolic band with as many holes and the same conductivity or Seebeck coefficient.", "The values without an axis are for grains of all orientations side by side. In so low a symmetry the axes are the conductivity's principal ones, which are found anew at each doping and temperature.", "While one sign of carrier conducts, the coefficient depends on how the relaxation time changes with energy, and not on its length. The second set of values has scattering in proportion to the density of states, which in doped crystals missed measurements by more, nearly always falling short, and sometimes had the wrong sign.", "The highest power factor is sought among the dopings of 10¹⁷ to 10²¹ per cm³ that give the coefficient the carriers' own sign, and leave the Fermi level within 0.5 eV of the gap.", "Doping only moves the Fermi level in the static crystal's bands, which is crude at 10²¹ per cm³. Phonon drag and polarons are left out, and whether the crystal can be so doped or so heated isn't calculated.", "The remaining notes are on the crystal's structure and ground state.", "Without spin–orbit coupling, a wide gap in r²SCAN+rVV10 of an oxide of Bi is typically within about 10% of the measured edge of absorption.", "With spin–orbit coupling a gap in r²SCAN+rVV10 is usually too narrow, so it needn't be nearer the real one than the gap without."], "caution": "The crystal's structure or ground state is in some doubt; see the notes after the results.", "values": {"net_doping_per_cm3": [1e+18, 1e+19, 1e+20, 1e+21], "seebeck_coefficient_microvolt_per_K": {"300 K": [579, 382, 197, 78], "600 K": [694, 496, 302, 131], "900 K": [750, 552, 355, 166]}, "seebeck_coefficient_with_scattering_by_density_of_states_microvolt_per_K": {"300 K": [514, 317, 130, -18], "600 K": [613, 415, 219, 46], "900 K": [676, 478, 281, 98]}, "seebeck_coefficient_by_axis_microvolt_per_K": {"best conducting": {"300 K": [579, 382, 197, 77], "600 K": [693, 495, 301, 130], "900 K": [748, 550, 353, 165]}, "second": {"300 K": [575, 378, 193, 72], "600 K": [687, 490, 295, 124], "900 K": [742, 543, 346, 157]}, "third": {"300 K": [585, 388, 206, 90], "600 K": [708, 510, 316, 144], "900 K": [766, 568, 371, 183]}}, "conductivity_over_relaxation_time_1e18_per_ohm_m_s": {"300 K": [0.014, 0.14, 1.3, 8.6], "600 K": [0.0089, 0.089, 0.85, 6.3], "900 K": [0.006, 0.06, 0.58, 4.8]}, "conductivity_over_relaxation_time_by_axis_1e18_per_ohm_m_s": {"best conducting": {"300 K": [0.021, 0.21, 1.9, 12], "600 K": [0.013, 0.13, 1.2, 9.0], "900 K": [0.0086, 0.085, 0.83, 6.8]}, "second": {"300 K": [0.015, 0.15, 1.4, 8.0], "600 K": [0.0087, 0.087, 0.83, 5.9], "900 K": [0.0057, 0.057, 0.55, 4.4]}, "third": {"300 K": [0.0077, 0.077, 0.73, 5.4], "600 K": [0.0052, 0.052, 0.5, 4.0], "900 K": [0.0038, 0.038, 0.37, 3.2]}}, "fermi_level_below_the_valence_band_top_eV": {"300 K": [-0.11, -0.05, 0.02, 0.13], "600 K": [-0.3, -0.18, -0.05, 0.09], "900 K": [-0.51, -0.33, -0.15, 0.04]}, "conductivity_mass_in_electron_masses": {"300 K": [2.0, 2.0, 2.1, 3.3], "600 K": [3.2, 3.2, 3.3, 4.5], "900 K": [4.7, 4.7, 4.8, 5.9]}, "seebeck_mass_in_electron_masses": {"300 K": [1.9, 1.9, 2.0, 2.7], "600 K": [2.4, 2.4, 2.4, 2.5], "900 K": [2.4, 2.4, 2.4, 2.4]}, "highest_power_factor_over_relaxation_time_1e10_W_per_m_K2_s": {"300 K": 6.0, "600 K": 12, "900 K": 14}, "doping_at_that_power_factor_per_cm3": {"300 K": 4e+20, "600 K": 6e+20, "900 K": 8e+20}, "seebeck_coefficient_at_that_power_factor_microvolt_per_K": {"300 K": 119, "600 K": 170, "900 K": 187}, "gap_of_these_bands_eV": 2.83}, "structure": {"cell": {"a": 12.478, "b": 5.584, "c": 12.224, "beta": 91.19}, "sites": [["Bi", "8f", 0.0921, 0.2443, 0.0463], ["W", "4e", 0, 0.8142, 0.25], ["Te", "8f", 0.1928, 0.2682, 0.3581], ["O", "8f", 0.0021, 0.0961, 0.8998], ["O", "8f", 0.0761, 0.3942, 0.4383], ["O", "8f", 0.1101, 0.3849, 0.7409], ["O", "8f", 0.1156, 0.1096, 0.2453], ["O", "8f", 0.2186, -0.0024, 0.4499]], "relaxed_in": "r²SCAN+rVV10", "starting_structure": "a calculated one from the Materials Project"}, "ground_state": {"method": "r²SCAN+rVV10", "program": "dft", "energy_above_hull_meV_per_atom": 0, "magnetic_order": "none"}, "notes_on_the_results": {"notes": ["The bands have a gap of 2.83 eV, against a gap of 3.14 eV without spin–orbit coupling.", "The sums count the calculated bands' states within 1.2 eV of the band edges, with BoltzTraP2's limit on the Fermi function's argument (fd._FD_XMAX) set to 60. For the second set, our script finds the mean squared velocity at each energy in bins of 0.005 meV, on up to eight randomly shifted k-meshes.", "BoltzTraP2 interpolated the bands from 697 k-points that symmetry leaves distinct, and misses further points near the edges by about 1 meV. The crystal's lattice planes lie up to 12.2 Å apart, so each k-point near a band edge was put on a line of 16 across the zone, at right angles to those planes. As a check, the sums were repeated with lines of half as many, and with a Fourier series that is smoother from one line to the next, each time with other random shifts. That changes the given tables of Seebeck coefficients and conductivities by 4% or less, with a coefficient's size taken as at least 86 μV/K and at most 500.", "The remaining notes are on the crystal's structure and ground state.", "The ground state's band edges weren't searched for again with spin–orbit coupling, so its gap with that may be too wide."]}, "run_times": {"this_property": ["r²SCAN single point (30 atoms, 24 k-points): 17 s on 4 vCPUs (AMD EPYC).", "r²SCAN single point (30 atoms, 108 k-points): 17 s on 16 vCPUs (AMD EPYC).", "r²SCAN single point with band energies, 2 runs (30 atoms, 24 k-points): 10 s (bands at 44 k-points) and 10 s (bands at 12 k-points) on 16 vCPUs (AMD EPYC).", "r²SCAN+SOC single point with band energies, 2 runs (30 atoms, 24 k-points): 48 s (bands at 35 k-points) and 81 s (bands at 124 k-points) on 16 vCPUs (AMD EPYC).", "r²SCAN+SOC single point with band energies, 4 runs (30 atoms, 24 k-points, bands at 145 k-points): 2.9 to 7.3 min each on 16 vCPUs (Intel Xeon), summing to 16 min.", "BoltzTraP2, band interpolation and Boltzmann transport, 3 runs (30 atoms, 19 bands): from 18 s (357 irreducible k-points) to 25 s (697 irreducible k-points) on 4 vCPUs (AMD EPYC), summing to 67 s.", "Together these used 5.2 vCPU-hours."]}}